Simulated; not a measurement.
{"formula": "Bi2NpO6", "space_group": "Pnnm", "property": "relaxed structure and formation energy", "method": {"name": "r²SCAN", "program": "dft", "known_error": "On compounds of Pa to Cm in our tests, with or without rVV10, it missed over 50 measured formation enthalpies by 0.07 to 0.08 eV per atom and 147 volumes by 2.2% on average."}, "notes": ["The values with spin–orbit coupling rest on a further run, with no atom moved and the spins started along c. All the others leave it out. With Pa to Cm we haven't tested the coupling's effect on the formation energy against measurement, and it can differ much between functionals and between programs.", "The hull is built from a list of measured and predicted phases of these elements, in the same method. Most of those were relaxed by a learned potential and then loosely by DFT, which in a few left the potential's cell as it was.", "In our tests the cohesive energies of Th to Cm missed by up to 1 eV per atom.", "Without spin–orbit coupling, which lowers free atoms of Tl, Pb, Bi and Po, the cohesive energy is too high.", "A label such as O1 counts that element's sites, in the structure's order.", "The formation energy is relative to rhombohedral Bi, α-Np and O₂ molecules.", "A partly filled 5f shell has several states in r²SCAN, and a calculation can end in one that is up to 0.1 eV per atom above the lowest, with another gap and another ranking of the magnetic orders.", "The moments on neptunium are the spins alone, without the orbital moment, which opposes the spin and is usually as large or larger. The real moments on neptunium, and their order, may be quite different, or they may vanish.", "Neptunium has no stable isotope, so this crystal is radioactive.", "With spin–orbit coupling a gap in r²SCAN is usually too narrow, so it needn't be nearer the real one than the gap without.", "r²SCAN can choose the wrong magnetic order, or give one to a crystal that really has none."], "caution": "Some of these results are doubtful; see the notes after them.", "values": {"formation_energy_eV_per_atom": -2.05, "energy_above_hull_meV_per_atom": 69, "cohesive_energy_eV_per_atom": 4.94, "band_gap_eV": 1.75, "gap_is_direct": false, "least_direct_gap_eV": 1.8, "density_g_per_cm3": 8.18, "volume_Å3_per_atom": 16.94, "magnetic_order": "ferromagnetic", "kind_of_order_is_decided_in_this_method": false, "net_moment_μB_per_formula_unit": 1.0, "formation_energy_with_spin_orbit_eV_per_atom": -1.969, "band_gap_with_spin_orbit_eV": 1.46, "dimensions_of_bonding": 3, "is_polar": false, "nearest_neighbours_Å": {"Np–O": 1.85, "Bi–O": 2.16}, "neighbours": {"Bi": "6 O (2 at 2.16, 2 at 2.40 and 2 at 2.75 Å)", "Np": "6 O (2 at 1.85 and 4 at 2.21 Å, the nearest two 180° apart) [NpO₆ octahedron, uneven bonds, angles 85 to 95°]", "O1": "1 Np at 1.85 Å and 2 Bi at 2.75 Å", "O2": "2 Bi at 2.16 and 2.40 Å and 1 Np at 2.21 Å"}, "shortest_distances_of_other_pairs_Å": {"Bi–Np": 3.66}, "lowest_mixture_of_other_formulas": [{"formula": "Bi2Np2O9", "space_group": "Pbcn", "share_of_atoms": 0.578, "formation_energy_eV_per_atom": -2.376, "structure_is_by_analogy": true}, {"formula": "Bi6NpO12", "space_group": "R-3", "share_of_atoms": 0.422, "formation_energy_eV_per_atom": -1.692, "structure_is_from": "Alexandria"}], "energy_above_that_mixture_meV_per_atom": 37}, "structure": {"cell": {"a": 4.968, "b": 6.054, "c": 10.138}, "sites": [["Bi", "4e", 0, 0, 0.2023], ["Np", "2c", 0, 0.5, 0], ["O", "4g", 0.211, 0.2475, 0], ["O", "8h", 0.23, 0.6586, 0.1607]], "relaxed_in": "r²SCAN", "before_relaxation": {"source": "a calculated one from the Open Quantum Materials Database", "space_group": "Pnnm", "cell": {"a": 4.931, "b": 6.041, "c": 10.231}, "sites": [["Bi", "4e", 0, 0, 0.2013], ["Np", "2c", 0, 0.5, 0], ["O", "4g", 0.216, 0.2503, 0], ["O", "8h", 0.2356, 0.6625, 0.1608]]}}, "notes_on_the_results": {"notes": ["DFT reaches this structure both by itself and after a learned potential has taken the relaxation's first steps. No distortion of lower symmetry was looked for, except any that an order of spins or orbitals brings, so the crystal may be unstable against one.", "Another state ties with parallel spins, which are shown by convention.", "The lowest orders that were compared lie within 1 meV per magnetic atom of each other, so in this method the crystal would order only below about 10 K, if at all, unless other pairs of spins couple more strongly.", "Through its 6 O, Bi shares edges with 1 Bi and 2 Np, and corners with 4 Bi (Bi–O–Bi 125°) and 2 Np. Through its 6 O, Np shares edges with 4 Bi, and corners with 4 Bi.", "The crystal lies 69 meV per atom above another structure of this formula, one built by analogy with a form of Bi₂MoO₆, in space group Pca2_1. That structure has a formation energy of −2.120 eV per atom and 15.0 Å³ per atom, and is listed with 36 atoms in its primitive cell. On its own mesh of k-points, that structure's gap is 1.7 eV in r²SCAN (a full calculation may find another magnetic order, and a gap that differs by about 1 eV).", "The relaxed crystal is itself among the listed phases, one from OQMD.", "The magnetic order is undecided, since the lowest states are too close to rank with confidence.", "The gap depends on the order: in r²SCAN and on the same k-points, another state, with opposed spins and no net moment, has a gap that is 0.09 eV wider.", "The band gap is indirect, from Γ to the zone-boundary point k = (0.5, 0, 0.5). Both edges of the gap belong to the majority spin. The least direct gap within one spin lies at the zone-boundary point k = (0.5, 0, 0.5). r²SCAN puts the filled 5f levels of neptunium too high and the empty ones too low, so the real gap may be much wider than r²SCAN's, as it was by 1.5 to 2 eV in our tests of three dioxides. Here k is in the reciprocal axes of the conventional cell."]}, "run_times": {"relaxation_and_ground_state": ["The learned potential PET-OMat, first guess at the structure, which DFT may not use (18 atoms): 8 s on 4 vCPUs (AMD EPYC).", "r²SCAN single point, 12 runs: from 12 s (18 atoms, 36 k-points, light settings) to 7.8 min (36 atoms, 60 k-points, spin-polarised) on 4 vCPUs, summing to 19 min.", "r²SCAN single point, 4 runs (spin-polarised): from 23 s (18 atoms, 36 k-points, light settings) to 49 s (18 atoms, 36 k-points) on 16 vCPUs (AMD EPYC), summing to 2.2 min.", "r²SCAN single point, 3 runs (36 atoms, 16 k-points, spin-polarised, light settings): 8 to 9 s each on one H100 GPU, summing to 25 s.", "r²SCAN relaxation, 2 runs (18 atoms, spin-polarised): 2.8 min (36 k-points, 8 steps) and 6.7 min (24 k-points, 6 steps) on 4 vCPUs.", "r²SCAN single point with band energies (18 atoms, 120 k-points, bands at 73 k-points, spin-polarised): 42 s on 16 vCPUs (Intel Xeon).", "r²SCAN single point with band energies, 2 runs (18 atoms, spin-polarised): 70 s (24 k-points, bands at 18 k-points) and 81 s (120 k-points, bands at 31 k-points) on 4 vCPUs (Intel Xeon).", "r²SCAN+SOC single point with band energies (18 atoms, 24 k-points, bands at 18 k-points): 4.2 min on 4 vCPUs (AMD EPYC 9R45).", "r²SCAN+SOC single point with band energies (18 atoms, 24 k-points, with a search for the band edges over many further k-points): 26 s on one H100 GPU.", "Together these used 3.2 vCPU-hours and 51 s of an H100."]}}